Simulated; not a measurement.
{"formula": "Cu4TiS4", "space_group": "I-42m", "property": "infrared spectrum", "method": {"name": "r²SCAN, from the harmonic vibrations at Γ and the Born charges", "program": "dft", "known_error": "In our tests of r²SCAN on 200 measured infrared and Raman lines of 41 crystals, half of the frequencies were within 1.6% and nine in ten within 7%, soft ones worst, but no intensity was compared with a measurement."}, "notes": ["By symmetry, the optical modes are 3A1 + B1, seen in Raman spectra alone; 4B2 + 7E, seen in both Raman and infrared spectra; and 2A2, seen in neither.", "Only a few kinds of bond are examined in naming a mode's motion, so it may also stretch others.", "The lines are at their harmonic, transverse frequencies. Stability away from Γ wasn't calculated. Intensities are areas, averaged over directions and for a mole of the formula as it's written. A relative one has the largest as 100, and is null where symmetry forbids the line. Brackets give the direction of the field that is absorbed. Only the main shares of the kinetic energy are given.", "The remaining notes are on the crystal's structure and ground state.", "r²SCAN puts Cu's and Ag's filled d levels too high, so such a compound's gap is typically 0.6 to 1.1 eV too narrow, and can close."], "values": {"infrared_active_lines": 11, "strongest_line_cm-1": 440, "its_intensity_km_per_mol": 738, "total_intensity_km_per_mol": 1206, "highest_polar_longitudinal_frequency_cm-1": 455, "lines": [{"frequency_cm-1": 79, "symmetry": "E (⊥ c)", "relative_intensity": 0, "raman_active": true, "kinetic_energy": "Cu 86%"}, {"frequency_cm-1": 89, "symmetry": "A2", "relative_intensity": null, "raman_active": false, "kinetic_energy": "Cu 90%"}, {"frequency_cm-1": 117, "symmetry": "E (⊥ c)", "relative_intensity": 0, "raman_active": true, "kinetic_energy": "Cu 96%"}, {"frequency_cm-1": 125, "symmetry": "A1", "relative_intensity": null, "raman_active": true, "kinetic_energy": "Cu 95%"}, {"frequency_cm-1": 126, "symmetry": "B2 (∥ c)", "relative_intensity": 0, "raman_active": true, "kinetic_energy": "Cu 91%"}, {"frequency_cm-1": 133, "symmetry": "E (⊥ c)", "relative_intensity": 0, "raman_active": true, "kinetic_energy": "Cu 87%"}, {"frequency_cm-1": 199, "symmetry": "B2 (∥ c)", "relative_intensity": 3, "raman_active": true, "kinetic_energy": "Cu 42%, S 31%, Ti 27%", "motion": "stretches Cu–S"}, {"frequency_cm-1": 215, "symmetry": "E (⊥ c)", "relative_intensity": 5, "raman_active": true, "kinetic_energy": "Cu 48%, S 28%, Ti 23%"}, {"frequency_cm-1": 241, "symmetry": "E (⊥ c)", "relative_intensity": 0, "raman_active": true, "kinetic_energy": "S 87%", "motion": "stretches Cu–S"}, {"frequency_cm-1": 256, "symmetry": "B2 (∥ c)", "relative_intensity": 4, "raman_active": true, "kinetic_energy": "S 78%, Ti 16%", "motion": "stretches Cu–S"}, {"frequency_cm-1": 257, "symmetry": "E (⊥ c)", "relative_intensity": 4, "raman_active": true, "kinetic_energy": "S 79%", "motion": "stretches Cu–S"}, {"frequency_cm-1": 259, "symmetry": "A2", "relative_intensity": null, "raman_active": false, "kinetic_energy": "S 90%", "motion": "stretches Cu–S"}, {"frequency_cm-1": 267, "symmetry": "B1", "relative_intensity": null, "raman_active": true, "kinetic_energy": "S 100%", "motion": "stretches Cu–S"}, {"frequency_cm-1": 270, "symmetry": "A1", "relative_intensity": null, "raman_active": true, "kinetic_energy": "S 96%", "motion": "stretches Cu–S"}, {"frequency_cm-1": 406, "symmetry": "A1", "relative_intensity": null, "raman_active": true, "kinetic_energy": "S 99%", "motion": "stretches Cu–S and Ti–S"}, {"frequency_cm-1": 439, "symmetry": "B2 (∥ c)", "relative_intensity": 46, "raman_active": true, "kinetic_energy": "S 60%, Ti 39%", "motion": "stretches Ti–S"}, {"frequency_cm-1": 440, "symmetry": "E (⊥ c)", "relative_intensity": 100, "raman_active": true, "kinetic_energy": "S 56%, Ti 41%", "motion": "stretches Ti–S"}]}, "structure": {"cell": {"a": 5.414, "c": 10.552}, "sites": [["Cu", "4c", 0, 0.5, 0], ["Cu", "4e", 0, 0, 0.2585], ["Ti", "2a", 0, 0, 0], ["S", "8i", 0.2442, 0.2442, 0.1253]], "relaxed_in": "r²SCAN", "starting_structure": "a calculated one from the Materials Project"}, "ground_state": {"method": "r²SCAN", "program": "dft", "energy_above_hull_meV_per_atom": 0, "magnetic_order": "none"}, "notes_on_the_results": {"notes": ["The Born charges, as means over directions and each element's atoms, are 0.51 for Cu, 2.58 for Ti and −1.16 for S. A line's dipole needn't follow from the mean Born charges, since their principal values run from 0.02 to 0.74 for Cu and from −2.33 to −0.55 for S."]}, "run_times": {"this_property": ["r²SCAN DFPT Γ-point phonons, permittivity and Born charges with their ground state (9 atoms, 5×5×5 k-mesh, further k-points of its own for the field's response): 2.6 min on 4 vCPUs (Intel Xeon Platinum 8259CL)."]}}